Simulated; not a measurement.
{"formula": "CsTlV2Br8", "space_group": "R-3", "property": "relaxed structure and formation energy", "method": {"name": "r²SCAN+U+rVV10 (U = 1 eV on V)", "program": "our DFT code", "known_error": "On oxides and halides with a U in our tests, it missed measured formation enthalpies by 0.03 eV per atom and volumes by 2% on average. Its competing phases and elements may have used any of our builds. Put on one zero, their energies agreed within 0.13 meV per atom in nine of ten, but about one magnetic run in fifty ended in another state."}, "notes": ["A learned potential took the relaxation's first steps, and DFT finished it. No distortion of lower symmetry was looked for, except any that an order of spins or orbitals brings, so the crystal may be unstable against one.", "The values with spin–orbit coupling rest on a further run, with no atom moved and the spins started along c. All the others leave it out. In our tests on six compounds, our DFT code and VASP differed by 0.01 eV per atom on average in the coupling's effect on the formation energy.", "The hull is built from a list of measured and predicted phases of these elements, in the same method. Most of those were relaxed by a learned potential and then loosely by DFT, which in a few left the potential's cell as it was.", "The energies of the metals with a U, and of O₂, F₂ and Cl₂, each have a shift that is fitted to measured formation enthalpies.", "A label such as Br1 counts that element's sites, in the structure's order.", "The formation energy is relative to bcc Cs, hcp Tl, V's fitted energy and solid Br₂.", "Our list of phases has no other structure of this formula, so none was compared.", "In our tests on five chlorides and bromides, the gap in r²SCAN with a U was up to 1.5 eV too narrow.", "r²SCAN+U+rVV10 can choose the wrong magnetic order, or give one to a crystal that really has none."], "caution": "Some of these results are doubtful; see the notes after them.", "values": {"formation_energy_eV_per_atom": -1.147, "energy_above_hull_meV_per_atom": 86, "band_gap_eV": 1.92, "gap_is_direct": false, "least_direct_gap_eV": 1.96, "density_g_per_cm3": 4.2, "volume_Å3_per_atom": 35.54, "magnetic_order": "ferromagnetic", "kind_of_order_is_decided_in_this_method": false, "net_moment_μB_per_formula_unit": 4.0, "formation_energy_with_spin_orbit_eV_per_atom": -1.13, "band_gap_with_spin_orbit_eV": 1.9, "dimensions_of_bonding": 3, "is_polar": false, "nearest_neighbours_Å": {"V–Br": 2.38, "Tl–Br": 3.29, "Cs–Br": 3.74}, "neighbours": {"Cs": "12 Br (6 at 3.74 and 6 at 4.10 Å) [CsBr₁₂ cuboctahedron]", "Tl": "6 Br at 3.29 Å [TlBr₆ octahedron]", "V": "4 Br at 2.38 Å [VBr₄ tetrahedron]", "Br1": "1 V at 2.38 Å and 3 Cs at 4.10 Å", "Br2": "1 V at 2.38 Å, 1 Tl at 3.29 Å (V–Br–Tl 117°) and 1 Cs at 3.74 Å"}, "lowest_mixture_of_other_formulas": [{"formula": "Cs3V2Br9", "space_group": "P6_3/mmc", "share_of_atoms": 0.389, "formation_energy_eV_per_atom": -1.555, "structure_is_by_analogy": true}, {"formula": "Tl3V2Br9", "space_group": "P6_3/mmc", "share_of_atoms": 0.389, "formation_energy_eV_per_atom": -1.018, "structure_is_by_analogy": true}, {"formula": "VBr3", "space_group": "P-1", "share_of_atoms": 0.222, "formation_energy_eV_per_atom": -1.048, "structure_is_by_analogy": true}], "energy_above_that_mixture_meV_per_atom": 86}, "structure": {"cell": {"a": 7.097, "c": 29.331}, "sites": [["Cs", "3a", 0, 0, 0], ["Tl", "3b", 0, 0, 0.5], ["V", "6c", 0, 0, 0.256], ["Br", "6c", 0, 0, 0.337], ["Br", "18f", -0.0079, 0.3815, 0.4376]], "relaxed_in": "r²SCAN+U+rVV10 (U = 1 eV on V)", "before_relaxation": {"source": "a calculated one from the Alexandria database", "space_group": "R-3", "cell": {"a": 7.288, "c": 31.358}, "sites": [["Cs", "3a", 0, 0, 0], ["Tl", "3b", 0, 0, 0.5], ["V", "6c", 0, 0, 0.2545], ["Br", "6c", 0, 0, 0.3303], ["Br", "18f", 0.0031, 0.38, 0.4365]]}}, "notes_on_the_results": {"notes": ["The lowest orders that were compared lie within 1 meV per magnetic atom of each other, so in this method the crystal would order only below about 10 K, if at all, unless other pairs of spins couple more strongly.", "Through its 6 Br, Tl shares corners with 6 V. Through its 4 Br, V shares corners with 3 Tl. That count leaves out Cs.", "The magnetic order is undecided, since the lowest states are too close to rank with confidence.", "The gap depends on the order: in r²SCAN+U+rVV10 and on the same k-points, another state, with opposed spins and no net moment, has a gap that is 0.17 eV wider.", "Occupations of the d shells' natural orbitals, out of 1 for each spin, with U = 1 eV on V: V, majority 0.99 × 2, 0.26, 0.25 × 2 and minority 0.19, 0.18 × 2, 0.08 × 2.", "The electrons with a U may settle in several states, and this is the lowest that a search found in this cell.", "The band gap is indirect, from a point near k = (0.62, −0.29, 0.83) to the zone-boundary point k = (0, 0.5, 1). Both edges of the gap belong to the majority spin. The least direct gap within one spin lies at a point near k = (0.67, −0.37, 0.39). Here k is in the reciprocal axes of the conventional cell."]}, "run_times": {"relaxation_and_ground_state": ["The learned potential PET-OMat, first guess at the structure, which DFT may not use (12 atoms): 12 s on 4 vCPUs (AMD EPYC).", "Our DFT code, r²SCAN+U+rVV10 single point, 8 runs (12 atoms): from 7 s (25 k-points, light settings) to 15 s (25 k-points, spin-polarised, light settings) on 4 vCPUs (Intel Xeon), summing to 97 s.", "Our DFT code, r²SCAN+U+rVV10 single point, 6 runs (24 atoms, 16 k-points, spin-polarised, light settings): 10 to 25 s each on 16 vCPUs (Intel Xeon), summing to 96 s.", "Our DFT code, r²SCAN+U+rVV10 search for the lowest filling of the orbitals, 2 runs (12 atoms, 2×2×2 k-mesh, spin-polarised, light settings): 33 to 60 s each on 4 vCPUs (Intel Xeon).", "Our DFT code, r²SCAN+U+rVV10 relaxation, 4 runs (12 atoms, spin-polarised): from 4 s (25 k-points, 2 steps) to 29 s (81 k-points, 2 steps) on 16 vCPUs, summing to 67 s.", "Our DFT code, r²SCAN+U+rVV10 single point with band energies, 4 runs (12 atoms, spin-polarised): from 6 s (81 k-points, bands at 30 k-points) to 22 s (81 k-points, bands at 53 k-points) on 16 vCPUs, summing to 50 s.", "Our DFT code, r²SCAN+U+rVV10+SOC single point with band energies (12 atoms, 16 k-points, bands at 16 k-points): 11 s on 16 vCPUs (AMD EPYC).", "Together these used 73 vCPU-minutes."]}}